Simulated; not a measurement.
{"formula": "Rb4Np3PuSe8", "space_group": "R-3m", "property": "band gap", "method": {"name": "HSE06, without phonons or spin–orbit coupling", "program": "dft", "known_error": "We have no test on such magnets, and in our tests on four magnetic dioxides of actinides HSE06 missed the measured gap by 0.3 eV on average."}, "notes": ["Whether the gap is direct is left open, since the calculated cell is nearly 4 copies of a smaller one, whose bands it folds together.", "Spin–orbit coupling, which is left out, splits a partly filled f shell, and may change this gap markedly.", "The remaining notes are on the crystal's structure and ground state.", "A partly filled 5f shell has several states in r²SCAN, and a calculation can end in one that is up to 0.1 eV per atom above the lowest, with another gap and another ranking of the magnetic orders.", "The ground state's moments on neptunium and plutonium are the spins alone, without the orbital moments that spin–orbit coupling brings. The real moments on neptunium and plutonium, and their order, may be quite different, or they may vanish.", "r²SCAN puts the filled 5f levels of neptunium and plutonium too high and the empty ones too low, so the real gap may be much wider than r²SCAN's.", "r²SCAN+rVV10 can choose the wrong magnetic order, or give one to a crystal that really has none."], "caution": "The crystal's structure or ground state is in some doubt; see the notes after the results.", "values": {"band_gap_eV": 1.46, "gap_type": null, "least_direct_gap_eV": null, "band_gap_with_spin_orbit_eV": null}, "structure": {"cell": {"a": 8.653, "c": 23.642}, "sites": [["Rb", "3a", 0, 0, 0], ["Rb", "9e", 0.5, 0, 0], ["Np", "9d", 0.5, 0, 0.5], ["Pu", "3b", 0, 0, 0.5], ["Se", "6c", 0, 0, 0.234], ["Se", "18h", 0.1668, 0.8332, 0.0998]], "relaxed_in": "r²SCAN+rVV10", "starting_structure": "a calculated one from the Alexandria database"}, "ground_state": {"method": "r²SCAN+rVV10", "program": "dft", "energy_above_hull_meV_per_atom": 0, "band_gap_eV": 0.41, "band_gap_with_spin_orbit_eV": 0.31, "magnetic_order": "ferromagnetic", "kind_of_order_is_decided_in_this_method": false}, "notes_on_the_results": {"notes": ["HSE06 with spin–orbit coupling isn't set up here for magnets. The change that the coupling makes in r²SCAN+rVV10 would leave a gap of 1.36 eV, but what it does to this partly filled shell there needn't hold in HSE06.", "The remaining notes are on the crystal's structure and ground state.", "A distortion to a lower symmetry strains the crystal by up to 0.2%, which is averaged out in the structure that is given."]}, "run_times": {"this_property": ["HSE06 single point with band energies, with its SCF unconverged, 2 runs (16 atoms, 16 k-points, bands at 3 k-points, spin-polarised): 55 s to 3.3 min each on 16 vCPUs.", "PBEsol+U single point, 2 runs (16 atoms, 6 k-points, spin-polarised): 24 s to 5.9 min each on 4 vCPUs (Intel Xeon).", "PBEsol+U search for the lowest filling of the orbitals (16 atoms, 6 k-points, spin-polarised, light settings): 9.5 min on 4 vCPUs (Intel Xeon).", "HSE06 single point with band energies (16 atoms, 16 k-points, bands at 3 k-points, spin-polarised): 14 min on 32 vCPUs (Intel Xeon).", "Together these used 9.9 vCPU-hours."]}}